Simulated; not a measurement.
{"formula": "GeSbS", "space_group": "Pnna", "property": "band gap's change with temperature", "method": {"name": "the non-adiabatic theory of Allen, Heine and Cardona, with r²SCAN's electrons and harmonic phonons from displaced atoms in a supercell", "program": "VASP 6.6.1, with our DFT code for the Born charges and the electronic permittivity; UPET 0.3.1 for the learned potentials; phonopy 4.13.0 to test the phonons; and our own scripts for the force constants, the longest polar waves and Fröhlich's estimate", "known_error": "In our tests on tetrahedral group IV, III–V and II–VI semiconductors, 12 slopes near 300 K were typically 12% off measurement, mostly too gentle, and 15 zero-point shifts 40% off (most against the values in Miglio et al., arXiv:2011.12765), mostly too large in size, but other crystals may err far more: in LiH the method missed nearly all of the gap's measured fall from 0 to 300 K."}, "notes": ["Any expansion would have been doubtful here, as the learned potential that gives it has no dispersion, which layers, chains and molecules need.", "The phonons were calculated in one supercell, of 48 atoms and with one wave vector for its electrons, and interpolated to a mesh of 14×8×6, with a correction for longer polar waves.", "With Sb, spin–orbit coupling can change an edge and its shift.", "Each shift, and each change of the cell, is from the static crystal, whose atoms are at rest. A band edge's shift is positive upward in energy. The edges' wave vectors are the ground state's, and a real or warm crystal may order its valleys otherwise. Excitons, spin–orbit coupling and the phonons' anharmonicity are left out.", "The vibrations are calculated without rVV10, in the cell that was relaxed with it.", "In our tests on layered HfS₂ and MoSe₂, the gap's fall from 0 to 300 K at a fixed lattice was a fifth and a half of the measured one (PMC9502516 and PMC8978178), and the expansion made both misses larger.", "Fröhlich's binding, αħω, is what the field of the polar phonons alone would give a carrier at its band edge, and is only for comparison. Its mass is the square of the mean of √m over directions and over the edge's bands, a polar phonon's energy from the edge.", "A band edge's k is in the reciprocal vectors of the cell that is given.", "The remaining notes are on the crystal's structure and ground state.", "The gap in r²SCAN+rVV10 is typically 20 to 30% too narrow, by our tests."], "caution": "Some of these results are doubtful; see the notes after them.", "values": {"slope_at_300_K_meV_per_K": null, "zero_point_shift_meV": null, "shift_at_300_K_meV": null}, "structure": {"cell": {"a": 5.291, "b": 10.404, "c": 12.58}, "sites": [["Ge", "4c", 0.25, 0, 0.2489], ["Ge", "4d", 0.6685, 0.25, 0.25], ["Sb", "8e", 0.0779, 0.6053, 0.8856], ["S", "8e", 0.077, 0.6405, 0.3646]], "relaxed_in": "r²SCAN+rVV10", "starting_structure": "a guess, made by putting other elements into a known structure and scaling its cell"}, "ground_state": {"method": "r²SCAN+rVV10", "program": "our DFT code", "energy_above_hull_meV_per_atom": 15, "band_gap_eV": 1.66, "band_gap_with_spin_orbit_eV": 1.63, "magnetic_order": "none"}, "notes_on_the_results": {"notes": ["No value is given.", "In r²SCAN a phonon branch is imaginary or nearly so between the wave vectors that were calculated.", "Either the crystal is close to a distortion or the interpolation fails, and harmonic averages can't be trusted.", "The run's numbers follow all the same, and may be far off.", "At a fixed lattice, zero-point motion moves the valence edge (at a point near k = (0.31, 0, 0)) by +41 meV and the conduction edge (at a point near k = (0.23, 0.39, 0.5)) by −51, and so the gap by −92.", "At 300 K these are +157, −197 and −354 meV.", "For comparison, the long-range field of polar phonons alone would bind a hole by 15 meV (α = 0.79, with ⟨√m⟩² = 0.87 electron masses), and an electron by 10 meV (α = 0.54, with ⟨√m⟩² = 0.4 electron masses).", "That is Fröhlich's αħω, with ε∞ = 8.8, ε₀ = 12.1 and a mean polar phonon of 18 meV.", "The phonons' mean energy is 22 meV.", "The atoms' root mean square displacements along one axis at 0 and 300 K are, in pm: S 6.2 and 17.3; Ge 4.5 and 14.6; Sb 4.3 and 15.5.", "The crystal distorts, or has imaginary modes at rest or under a slight strain, in the learned potential PET-OMAD, which relaxes the structure in place of DFT.", "The thermal expansion is left out, since in the learned potential PET-MAD, which relaxes the structure in place of DFT, the crystal's phonons, averaged over its pulls and pushes, have an imaginary mode of 13i cm⁻¹.", "It may be unstable, or turn so under a slight strain, but a potential can also invent such a mode.", "Without the expansion there are no totals.", "At a fixed lattice, the gap changes by −1.062 meV/K near 300 K.", "None of these shifts is settled.", "Halving that mesh moves the shifts at 0 and 300 K by 16 and 9 meV, and the slope by 0.10 meV/K.", "Another valley lies close to the valence edge, and may shift differently.", "Another valley lies close to the conduction edge, and may shift differently.", "The conduction edge's shift was taken 0.12 Å⁻¹ from it, at the nearest point that the sums' meshes hold, which makes it less sure.", "Some phonons come out imaginary or next to zero from the interpolation, and the imaginary ones are left out.", "A second run, in a wider supercell, could outlast the 20 hours that a run is given here.", "In VASP's runs for the vibrations, the gap between the wave vectors of the ground state's edges is 1.65 eV before any shift.", "The modes that slide and bend the layers are therefore rough, and so is the slope, which they feed."]}, "run_times": {"this_property": ["Our DFT code, r²SCAN single point (24 atoms, 24 k-points): 21 s on 4 vCPUs (AMD EPYC).", "Our DFT code, r²SCAN DFPT permittivity and Born charges with their ground state (24 atoms, 24 k-points, 128-point k-mesh for the density and further k-points of its own for the field's response): 3.2 min on 16 vCPUs (AMD EPYC).", "The learned potential PET-OMAD, relaxation, and quasi-harmonic phonons in supercells (24-atom unit cell): 7.0 min on 4 vCPUs (AMD EPYC).", "The learned potential PET-MAD, relaxation, and quasi-harmonic phonons in supercells (24-atom unit cell): 9.3 min on 4 vCPUs (AMD EPYC).", "Our DFT code, r²SCAN+rVV10 single point with band energies, 3 runs (24 atoms, 16 k-points): from 17 s to 17 s (both of those: bands at 1 k-point) on 4 vCPUs (AMD EPYC), summing to 51 s.", "Our DFT code, r²SCAN+rVV10 single point with band energies, 4 runs (24 atoms, 16 k-points): from 8 s (bands at 7 k-points) to 18 s (bands at 31 k-points) on 16 vCPUs (AMD EPYC), summing to 52 s."]}}